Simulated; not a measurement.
{"material": "amorphous SiO₂/largely crystalline HfO₂ with an oxide layer of 75% Ce and 25% Al", "family": "dipole layers between amorphous silica and largely crystalline hafnia", "design": {"dopant": "Al", "codopant": "Ce", "share": 75}, "added_cations_1e14_per_cm2": {"Al": 1.81, "Ce": 5.44}, "method": "Learned potentials made this structure. NEP89 quenched the two films, and PET-MAD relaxed them, and then, with every mass set to 25 u, melted the middle of the stack at 5000 K, held it at 3200 K for 4.5 ps, cooled it to 1400 K in 9 ps and then to 100 K, and relaxed it. r²SCAN at 500 eV (PAW, Γ point, dipole correction) then relaxed it for up to 12 steps, towards 0.12 eV/Å. Atoms tagged 0 stayed where the potentials put them, and those tagged 2 moved as one body. The undoped stacks' and crystalline oxides' values were calculated beforehand in the DFT code, with the same PAW files. A threshold shift is the vacuum step of a blank, which is the same stack with a layer of HfO₂, less this stack's.", "check_against_measurements": "This method missed its check: for six elements, differences between mean shifts were 0.32 V off, where 0.25 was allowed and predicting no change gives 0.44. That supports a large change's direction, and not its size. The other quantities are unchecked. Measured with Al alone, in other stacks: +40 mV for each 10¹⁴/cm² (Suarez-Segovia et al., IEEE Electron Device Letters), and +0.12 V for 0.56 nm of its oxide (Zheng et al., IEEE Transactions on Electron Devices, 2022). No measured shift was compared for Ce.", "limits": "There is no silicon channel, gate metal or fixed charge, and the layer was put at the interface by hand. The potentials have no explicit long-range electrostatics. PET-MAD's energies favour large dipoles more than r²SCAN's do, so it probably exaggerates differences between layers. The slab's free faces can set its gap. The melt's height is fixed by an assumed volume for each oxide, which the added thickness mostly repeats.", "note": "This is one small glass. Its step scatters from glass to glass by 0.6 to 1.2 V, depending on the layer, so only the mean of many is a prediction. A state's shares are as the DFT code divides it among the atoms, and another division would give other shares.", "zero_of_the_shifts": "The blank only adds HfO₂ to HfO₂, which should shift nothing, yet its vacuum step lies 0.26 ± 0.05 V from that of the stack with no layer, for an unknown cause. So the zero of these shifts is unsure by about that much, and those from the blank were mostly more negative than the measured ones.", "threshold_shift_of_all_cells_V": {"mean": -0.369, "standard_error": 0.062, "cells": 121, "mean_from_the_stack_with_no_layer": -0.102}, "r2SCAN": {"vacuum_step_hafnia_less_silica_eV": -0.886, "slab_gap_eV": 0.758, "highest_filled_state_shares": {"O": 0.95, "Si": 0.0, "Hf": 0.05, "Ce": 0.0, "Al": 0.0}, "lowest_empty_state_shares": {"O": 0.03, "Si": 0.0, "Hf": 0.0, "Ce": 0.97, "Al": 0.0}, "threshold_shift_V": -0.14, "largest_force_left_eV_per_angstrom": 0.101, "dopants": {"Al": {"effective_coordination_number": 4.34, "oxygen_bond_angstrom": 1.785, "share_of_its_oxygens_on_Si": 0.11, "share_of_its_oxygens_on_Hf": 0.89}, "Ce": {"effective_coordination_number": 4.43, "oxygen_bond_angstrom": 2.205, "share_of_its_oxygens_on_Si": 0.43, "share_of_its_oxygens_on_Hf": 0.52}}, "Si_O_Si_bridges": 42, "oxygens_on_one_Si": 12, "O_O_bonds": 0}, "structure_from_the_learned_potentials": {"cell_angstrom": [10.5, 10.5, 29.0], "elements": "O Si O Si O O O O O O Si O Si O O O O Si O Si O O O Si O O Si O O O O Si Si Si O O Si O Si O O O O O O O Si Si Si O Si O Si Si O Si O O O O Si O Si Si O O O O O O Si O O Hf O O O O O O O Hf O O Hf O O Hf Hf Hf Hf O O O O O Hf O O O O O Hf O Hf Hf Hf O Hf O Hf Hf O O O Hf O Hf Hf O O O O Hf O O O O O O Hf O O Hf O O Hf O O Hf Hf O O O O O O Ce O O Ce O O O Ce O Al Ce Al Ce O O O O O Ce O", "tags": "10001100010110110101101110011001111100011100111000100111100001000000010011211212221112221112221121211221212112211211211221221222211222112112221111111111111111111111111", "positions_angstrom": [[1.042, 3.203, 10.188], [8.499, 0.38, 6.382], [6.005, 5.307, 7.974], [9.253, 5.872, 6.917], [9.478, 3.463, 13.822], [6.711, 3.528, 10.101], [2.183, 1.842, 8.163], [8.112, 10.235, 7.825], [0.698, 2.908, 6.242], [6.175, 9.404, 9.757], [9.8, 2.844, 7.089], [8.693, 6.619, 10.966], [0.967, 1.869, 9.275], [5.594, 0.103, 7.356], [2.498, 5.187, 11.017], [7.046, 1.251, 9.277], [1.512, 9.627, 7.831], [5.812, 9.86, 11.286], [10.091, 1.973, 8.426], [9.676, 6.965, 9.731], [4.387, 4.244, 9.684], [7.318, 10.379, 5.37], [6.083, 0.982, 11.536], [3.854, 4.332, 11.207], [8.612, 8.108, 13.934], [7.854, 5.862, 6.085], [1.434, 7.113, 6.068], [9.699, 10.158, 11.968], [2.926, 8.289, 9.785], [1.994, 0.681, 5.802], [9.397, 4.352, 7.456], [0.324, 9.693, 10.935], [7.224, 8.923, 13.881], [0.977, 4.745, 10.722], [0.326, 5.794, 9.696], [3.484, 7.487, 12.419], [5.011, 2.874, 6.167], [5.503, 6.865, 5.867], [4.252, 7.87, 5.875], [8.408, 2.213, 11.551], [1.616, 9.211, 11.828], [0.892, 0.529, 10.162], [9.069, 6.907, 8.18], [4.816, 9.271, 5.159], [10.339, 8.465, 9.971], [4.693, 5.208, 12.327], [6.953, 1.261, 15.108], [2.5, 8.381, 8.223], [2.096, 2.129, 6.558], [8.59, 2.023, 6.36], [3.041, 8.629, 11.379], [5.71, 4.23, 5.586], [5.738, 3.947, 8.85], [3.89, 6.212, 13.344], [2.606, 5.428, 14.032], [7.117, 2.035, 10.654], [0.237, 4.835, 12.145], [1.685, 7.072, 7.687], [0.053, 6.23, 5.949], [9.991, 10.393, 6.076], [1.025, 9.971, 6.301], [3.623, 2.866, 11.852], [6.66, 10.376, 8.537], [6.28, 5.552, 6.373], [3.852, 8.416, 7.342], [5.303, 1.534, 5.285], [3.381, 3.003, 6.133], [5.571, 2.79, 7.712], [1.128, 8.597, 5.473], [1.526, 4.274, 16.226], [5.718, 0.02, 5.732], [2.946, 6.941, 5.382], [1.726, 2.767, 19.848], [6.367, 6.29, 16.054], [6.356, 9.294, 22.021], [4.444, 2.257, 18.76], [1.957, 1.826, 17.514], [6.354, 4.048, 22.023], [9.958, 5.049, 18.242], [8.107, 3.722, 23.834], [8.106, 8.973, 23.834], [4.604, 5.162, 22.316], [6.091, 9.821, 18.439], [1.159, 10.2, 19.73], [8.206, 3.819, 18.654], [9.855, 9.296, 22.018], [1.112, 1.279, 23.781], [8.104, 10.411, 22.308], [9.806, 6.396, 19.707], [1.113, 3.667, 18.215], [5.074, 9.505, 16.595], [9.858, 1.321, 21.827], [4.606, 1.279, 23.78], [2.852, 4.049, 22.023], [2.929, 2.365, 14.656], [7.984, 0.116, 20.223], [4.606, 10.41, 22.309], [9.251, 10.188, 17.63], [1.103, 3.72, 23.841], [3.228, 7.713, 19.316], [4.54, 0.13, 20.25], [6.355, 6.572, 21.831], [2.854, 7.826, 23.413], [4.575, 5.407, 20.14], [2.854, 2.573, 23.408], [3.04, 5.627, 16.172], [9.855, 2.575, 23.409], [0.107, 7.958, 18.603], [1.992, 8.672, 18.126], [1.101, 8.973, 23.835], [1.105, 5.16, 22.316], [9.568, 9.635, 19.434], [3.337, 10.125, 17.648], [2.858, 1.326, 21.821], [6.482, 3.306, 19.704], [2.79, 1.19, 19.419], [4.601, 3.72, 23.837], [6.227, 1.244, 19.623], [2.098, 0.675, 15.869], [9.858, 4.045, 22.022], [8.098, 1.283, 23.778], [1.167, 5.608, 20.19], [1.111, 6.532, 23.785], [1.104, 10.412, 22.308], [6.941, 4.911, 17.641], [2.86, 6.576, 21.829], [2.854, 9.3, 22.026], [9.855, 6.571, 21.831], [8.107, 6.531, 23.786], [8.292, 5.149, 20.21], [5.017, 4.192, 18.562], [6.353, 1.322, 21.822], [4.606, 8.969, 23.834], [6.356, 7.823, 23.413], [6.269, 8.503, 15.128], [7.487, 0.044, 14.072], [9.855, 7.828, 23.41], [2.088, 7.238, 16.717], [8.322, 7.971, 19.729], [6.353, 2.574, 23.406], [8.107, 5.161, 22.314], [4.605, 6.529, 23.791], [9.861, 2.611, 17.926], [8.424, 1.718, 15.591], [5.391, 7.578, 17.438], [1.018, 9.555, 16.337], [4.19, 9.812, 11.547], [6.06, 8.085, 19.576], [4.831, 4.856, 16.604], [6.068, 0.653, 16.262], [9.401, 1.329, 13.28], [3.773, 10.332, 15.034], [0.644, 1.335, 14.495], [10.284, 6.053, 14.657], [4.254, 1.517, 13.402], [8.215, 7.135, 16.661], [8.89, 1.329, 17.237], [9.963, 7.731, 15.963], [2.896, 6.081, 19.885], [8.764, 5.792, 13.042], [6.507, 8.903, 12.39], [2.905, 4.956, 18.304], [7.514, 1.872, 18.146], [7.199, 5.63, 14.344], [4.562, 6.578, 14.779], [0.973, 3.889, 14.179], [6.125, 2.272, 14.186]]}, "structure_after_r2SCAN": {"cell_angstrom": [10.5, 10.5, 29.0], "elements": "O Si O Si O O O O O O Si O Si O O O O Si O Si O O O Si O O Si O O O O Si Si Si O O Si O Si O O O O O O O Si Si Si O Si O Si Si O Si O O O O Si O Si Si O O O O O O Si O O Hf O O O O O O O Hf O O Hf O O Hf Hf Hf Hf O O O O O Hf O O O O O Hf O Hf Hf Hf O Hf O Hf Hf O O O Hf O Hf Hf O O O O Hf O O O O O O Hf O O Hf O O Hf O O Hf Hf O O O O O O Ce O O Ce O O O Ce O Al Ce Al Ce O O O O O Ce O", "tags": "10001100010110110101101110011001111100011100111000100111100001000000010011211212221112221112221121211221212112211211211221221222211222112112221111111111111111111111111", "positions_angstrom": [[1.065, 3.227, 10.152], [8.499, 0.38, 6.382], [6.005, 5.307, 7.974], [9.253, 5.872, 6.917], [9.431, 3.553, 13.76], [6.722, 3.564, 10.089], [2.183, 1.842, 8.163], [8.112, 10.235, 7.825], [0.698, 2.908, 6.242], [6.14, 9.426, 9.744], [9.8, 2.844, 7.089], [8.689, 6.676, 10.925], [0.97, 1.881, 9.262], [5.594, 0.103, 7.356], [2.477, 5.23, 10.992], [7.028, 1.273, 9.235], [1.512, 9.627, 7.831], [5.741, 9.937, 11.237], [10.091, 1.973, 8.426], [9.686, 7.0, 9.702], [4.382, 4.234, 9.686], [7.318, 10.379, 5.37], [6.089, 1.037, 11.496], [3.839, 4.387, 11.199], [8.543, 8.183, 13.829], [7.854, 5.862, 6.085], [1.434, 7.113, 6.068], [9.619, 10.17, 11.902], [2.91, 8.325, 9.775], [1.994, 0.681, 5.802], [9.397, 4.352, 7.456], [0.28, 9.72, 10.903], [7.181, 9.024, 13.774], [0.971, 4.772, 10.653], [0.332, 5.833, 9.646], [3.483, 7.588, 12.333], [5.011, 2.874, 6.167], [5.503, 6.865, 5.867], [4.252, 7.87, 5.875], [8.478, 2.252, 11.377], [1.552, 9.23, 11.815], [0.887, 0.559, 10.174], [9.069, 6.907, 8.18], [4.816, 9.271, 5.159], [10.343, 8.498, 9.916], [4.685, 5.312, 12.277], [6.946, 1.427, 14.88], [2.5, 8.381, 8.223], [2.096, 2.129, 6.558], [8.59, 2.023, 6.36], [3.0, 8.734, 11.341], [5.71, 4.23, 5.586], [5.738, 3.947, 8.85], [3.856, 6.329, 13.26], [2.564, 5.538, 13.907], [7.115, 2.062, 10.599], [0.169, 4.832, 12.04], [1.685, 7.072, 7.687], [0.053, 6.23, 5.949], [9.991, 10.393, 6.076], [1.025, 9.971, 6.301], [3.586, 2.956, 11.908], [6.66, 10.376, 8.537], [6.28, 5.552, 6.373], [3.852, 8.416, 7.342], [5.303, 1.534, 5.285], [3.381, 3.003, 6.133], [5.571, 2.79, 7.712], [1.128, 8.597, 5.473], [1.37, 4.444, 16.05], [5.718, 0.02, 5.732], [2.946, 6.941, 5.382], [1.573, 2.989, 19.639], [6.251, 6.454, 15.907], [6.159, 9.514, 21.766], [4.253, 2.447, 18.531], [1.721, 1.984, 17.325], [6.157, 4.267, 21.767], [9.767, 5.238, 17.976], [7.91, 3.941, 23.578], [7.909, 9.192, 23.578], [4.407, 5.381, 22.06], [5.925, 10.087, 18.1], [0.997, 10.39, 19.516], [8.012, 4.009, 18.444], [9.658, 9.515, 21.762], [0.916, 1.498, 23.525], [7.908, 10.63, 22.052], [9.616, 6.571, 19.451], [0.915, 3.852, 18.019], [4.914, 9.671, 16.346], [9.661, 1.54, 21.571], [4.41, 1.498, 23.525], [2.656, 4.268, 21.768], [2.977, 2.498, 14.704], [7.763, 0.298, 19.957], [4.41, 10.629, 22.053], [9.087, 10.363, 17.483], [0.906, 3.939, 23.585], [3.051, 7.905, 19.085], [4.38, 0.277, 19.982], [6.158, 6.791, 21.576], [2.658, 8.045, 23.157], [4.39, 5.606, 19.908], [2.658, 2.792, 23.152], [2.879, 5.813, 16.031], [9.659, 2.794, 23.153], [-0.073, 8.16, 18.42], [1.809, 8.882, 17.946], [0.904, 9.192, 23.579], [0.908, 5.379, 22.06], [9.4, 9.813, 19.271], [3.165, 10.305, 17.401], [2.661, 1.545, 21.565], [6.312, 3.484, 19.489], [2.601, 1.399, 19.213], [4.404, 3.939, 23.581], [6.031, 1.455, 19.363], [1.973, 0.8, 15.708], [9.662, 4.264, 21.766], [7.901, 1.502, 23.522], [0.976, 5.798, 19.924], [0.914, 6.751, 23.529], [0.907, 10.631, 22.052], [6.756, 5.127, 17.469], [2.663, 6.795, 21.573], [2.657, 9.519, 21.77], [9.658, 6.79, 21.575], [7.91, 6.75, 23.531], [8.093, 5.359, 19.961], [4.838, 4.378, 18.356], [6.157, 1.541, 21.566], [4.41, 9.188, 23.578], [6.159, 8.042, 23.157], [6.208, 8.661, 15.02], [7.469, 0.139, 13.926], [9.659, 8.047, 23.154], [1.858, 7.409, 16.545], [8.1, 8.166, 19.5], [6.156, 2.793, 23.15], [7.91, 5.38, 22.058], [4.409, 6.748, 23.535], [9.662, 2.761, 17.876], [8.398, 1.794, 15.451], [5.236, 7.776, 17.304], [0.815, 9.724, 16.126], [4.121, 9.94, 11.474], [5.901, 8.368, 19.35], [4.667, 5.003, 16.405], [5.751, 0.897, 15.773], [9.358, 1.421, 13.13], [3.57, 10.369, 14.804], [0.695, 1.511, 14.212], [10.231, 6.152, 14.467], [4.306, 1.645, 13.47], [8.101, 7.284, 16.516], [8.729, 1.497, 17.132], [9.89, 7.823, 15.792], [2.714, 6.276, 19.658], [8.688, 5.809, 12.964], [6.413, 8.957, 12.327], [2.735, 5.15, 18.097], [7.253, 2.077, 17.822], [7.047, 5.757, 14.236], [4.441, 6.81, 14.696], [0.97, 3.949, 14.008], [6.316, 2.479, 13.854]]}, "run_times": ["melt and quench of 2 cells with the learned potential PET-MAD, 64 runs (167 atoms): 2,063 to 5,557 s each on 4 vCPUs (AMD EPYC, Intel Xeon).", "r²SCAN relaxation, 128 runs (167 atoms): 404 to 10,695 s each on 16 vCPUs (AMD EPYC, Intel Xeon).", "HSE06 single point, 3 runs (167 atoms): 471 to 1,102 s each on 16 vCPUs (AMD EPYC, Intel Xeon)."]}